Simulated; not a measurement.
{"material": "amorphous SiO₂/largely crystalline HfO₂ with an oxide layer of 75% Dy and 25% Sc", "family": "dipole layers between amorphous silica and largely crystalline hafnia", "design": {"dopant": "Sc", "codopant": "Dy", "share": 75}, "added_cations_1e14_per_cm2": {"Dy": 5.44, "Sc": 1.81}, "method": "Learned potentials made this structure. NEP89 quenched the two films, and PET-MAD relaxed them, and then, with every mass set to 25 u, melted the middle of the stack at 5000 K, held it at 3200 K for 4.5 ps, cooled it to 1400 K in 9 ps and then to 100 K, and relaxed it. r²SCAN in our DFT code at 500 eV (PAW, Γ point, dipole correction) then relaxed it for up to 12 steps, towards 0.12 eV/Å. Atoms tagged 0 stayed where the potentials put them, and those tagged 2 moved as one body. The undoped stacks' and crystalline oxides' values were calculated beforehand in our DFT code, with the same PAW files. A threshold shift is the vacuum step of a blank, which is the same stack with a layer of HfO₂, less this stack's. The learned potential is poor for open 4f shells, so it melted Y in place of Dy, and only the DFT relaxation tells the two apart. There Dy is trivalent, with its 4f electrons held in the core, so their levels are left out of the gap.", "check_against_measurements": "This method missed its check: for six elements, differences between mean shifts were 0.32 V off, where 0.25 was allowed and predicting no change gives 0.44. That supports a large change's direction, and not its size. The other quantities are unchecked. Measured with Dy alone, in other stacks: about −0.25 V from a 1 nm cap, of which an unknown share reached the interface (Van Elshocht et al., Journal of Vacuum Science and Technology B 27, 209, 2009). Measured with Sc alone, in other stacks: −0.05 V for a whole film of its oxide, with fixed charge taken out (Adachi et al., ECS Transactions 11(4), 157, 2007).", "limits": "There is no silicon channel, gate metal or fixed charge, and the layer was put at the interface by hand. The potentials have no explicit long-range electrostatics. PET-MAD's energies favour large dipoles more than r²SCAN's do, so it probably exaggerates differences between layers. The slab's free faces can set its gap. The melt's height is fixed by an assumed volume for each oxide, which the added thickness mostly repeats.", "note": "This is one small glass. Its step scatters from glass to glass by 0.6 to 1.2 V, depending on the layer, so only the mean of many is a prediction. A state's shares are as our DFT code divides it among the atoms, and another division would give other shares.", "caution": "Some of these results are doubtful; see the notes after them.", "zero_of_the_shifts": "The blank only adds HfO₂ to HfO₂, which should shift nothing, yet its vacuum step lies 0.26 ± 0.05 V from that of the stack with no layer, for an unknown cause. So the zero of these shifts is unsure by about that much, and those from the blank were mostly more negative than the measured ones.", "threshold_shift_of_all_cells_V": {"mean": -0.432, "standard_error": 0.078, "cells": 127, "mean_from_the_stack_with_no_layer": -0.169}, "r2SCAN": {"vacuum_step_hafnia_less_silica_eV": -0.502, "slab_gap_eV": 4.411, "highest_filled_state_shares": {"Si": 0.01, "O": 0.95, "Hf": 0.03, "Dy": 0.01, "Sc": 0.01}, "lowest_empty_state_shares": {"Si": 0.11, "O": 0.6, "Hf": 0.15, "Dy": 0.08, "Sc": 0.06}, "threshold_shift_V": -0.765, "largest_force_left_eV_per_angstrom": 0.1, "dopants": {"Dy": {"effective_coordination_number": 5.46, "oxygen_bond_angstrom": 2.249, "share_of_its_oxygens_on_Si": 0.3, "share_of_its_oxygens_on_Hf": 0.7}, "Sc": {"effective_coordination_number": 4.29, "oxygen_bond_angstrom": 2.031, "share_of_its_oxygens_on_Si": 0.6, "share_of_its_oxygens_on_Hf": 0.5}}, "Si_O_Si_bridges": 41, "oxygens_on_one_Si": 14, "O_O_bonds": 0}, "structure_from_the_learned_potentials": {"cell_angstrom": [10.5, 10.5, 29.0], "elements": "Si O Si O O O O O O Si O O Si O O O Si O O O Si O O O Si O O O O O Si O Si Si Si Si Si Si O O O O O Si Si O O O Si O O Si O Si Si O O Si O Si O O O O Si O O O O O Si O O O O Hf O O O O Hf O O Hf O Hf Hf O O O O O Hf O Hf O Hf O Hf Hf Hf O Hf O Hf O Hf O Hf O O Hf O O Hf O Hf O O O O O O Hf Hf Hf Hf O O O O Hf O O O O O O O O O Hf O O O O Dy Sc Dy O Dy O Dy O Dy O O O O O Sc O O Dy", "tags": "11010110011110111000000011111010111100011100100100101001100110111001000112222112122212121111211211121212221122211211221112111221122222221111221211111111111111111111", "positions_angstrom": [[6.966, 2.111, 13.501], [7.49, 0.773, 12.61], [9.562, 9.841, 6.432], [10.083, 7.312, 11.713], [8.583, 8.67, 5.824], [10.285, 4.756, 14.35], [2.797, 9.148, 15.066], [3.155, 3.699, 7.987], [9.185, 4.072, 5.727], [2.028, 3.053, 11.216], [2.101, 0.089, 9.879], [0.392, 9.81, 11.649], [7.873, 8.342, 9.597], [2.905, 9.26, 7.72], [4.059, 8.712, 9.944], [5.873, 3.288, 9.918], [2.672, 9.165, 9.316], [1.441, 1.63, 7.423], [7.373, 2.01, 5.907], [2.531, 6.176, 7.437], [7.741, 3.559, 6.358], [5.068, 5.57, 7.717], [2.299, 7.861, 5.496], [6.284, 1.317, 8.178], [1.745, 0.238, 11.496], [1.341, 3.118, 9.749], [9.457, 8.745, 9.591], [3.598, 2.668, 11.047], [7.938, 4.943, 15.366], [8.574, 0.166, 7.449], [6.995, 7.962, 14.569], [7.752, 3.458, 8.014], [2.44, 10.19, 16.25], [6.979, 2.509, 9.046], [5.156, 2.528, 11.166], [8.718, 4.535, 13.981], [7.122, 0.737, 6.922], [2.515, 6.272, 5.819], [0.587, 4.054, 7.442], [5.536, 0.904, 10.987], [3.714, 0.723, 16.311], [3.451, 5.568, 9.838], [2.121, 0.061, 5.519], [1.067, 1.28, 5.854], [8.494, 6.956, 12.097], [4.037, 5.784, 5.342], [10.129, 0.573, 5.519], [1.536, 8.061, 10.033], [3.575, 5.255, 8.271], [0.416, 9.106, 6.944], [8.295, 3.027, 13.583], [7.108, 8.424, 6.523], [5.866, 2.922, 12.551], [5.492, 5.781, 6.156], [1.964, 9.177, 6.394], [7.13, 9.574, 10.437], [5.988, 6.695, 14.451], [1.657, 3.068, 8.159], [7.347, 8.009, 8.082], [7.181, 0.589, 11.036], [7.712, 7.109, 10.653], [6.373, 9.893, 6.363], [3.03, 10.195, 12.27], [1.966, 4.322, 12.195], [0.095, 8.514, 10.726], [0.985, 2.749, 5.145], [1.237, 5.369, 5.271], [7.931, 1.694, 10.121], [6.233, 7.219, 5.89], [6.572, 4.59, 5.83], [0.334, 4.105, 5.842], [7.934, 8.035, 13.189], [7.581, 9.511, 19.874], [2.356, 8.178, 22.035], [0.593, 3.244, 23.85], [4.105, 7.064, 22.322], [5.85, 5.658, 21.836], [4.152, 1.48, 20.164], [2.426, 9.381, 17.753], [7.609, 0.438, 23.787], [2.405, 0.34, 19.688], [4.101, 3.248, 23.848], [0.599, 0.435, 23.793], [4.099, 1.813, 22.323], [3.959, 4.013, 15.805], [0.605, 7.061, 22.328], [9.4, 0.244, 19.726], [7.597, 3.247, 23.846], [7.546, 4.284, 19.988], [9.273, 4.197, 18.027], [8.024, 7.926, 15.852], [8.024, 0.115, 15.965], [9.347, 4.397, 23.423], [9.339, 9.314, 18.079], [5.763, 5.234, 19.668], [2.343, 0.401, 21.838], [5.788, 0.155, 19.656], [2.187, 1.771, 18.261], [7.575, 8.048, 18.526], [2.347, 4.396, 23.423], [0.657, 8.022, 18.455], [5.849, 2.929, 22.028], [4.0, 7.718, 14.53], [4.097, 5.688, 23.789], [0.595, 1.811, 22.321], [4.111, 8.496, 23.85], [9.264, 5.388, 19.772], [0.556, 1.575, 20.222], [5.85, 4.398, 23.417], [7.604, 8.497, 23.848], [5.855, 8.181, 22.026], [4.168, 7.93, 18.322], [0.854, 0.122, 16.036], [9.348, 5.657, 21.842], [2.359, 5.484, 19.804], [5.879, 9.182, 17.928], [9.358, 9.649, 23.419], [9.358, 8.179, 22.035], [5.911, 1.297, 17.948], [0.703, 9.583, 19.763], [4.18, 6.767, 20.132], [0.61, 8.494, 23.855], [2.73, 6.258, 13.966], [9.617, 9.543, 16.12], [0.503, 2.889, 18.265], [7.6, 1.813, 22.317], [5.858, 9.646, 23.418], [7.623, 6.831, 20.192], [4.049, 9.495, 19.722], [5.852, 0.404, 21.836], [7.596, 5.69, 23.795], [7.605, 7.064, 22.322], [4.102, 0.438, 23.791], [2.346, 2.925, 22.038], [9.353, 0.404, 21.832], [2.341, 5.653, 21.84], [0.699, 4.305, 19.703], [6.233, 1.781, 14.863], [5.933, 4.045, 17.905], [0.245, 7.773, 16.438], [0.599, 5.686, 23.8], [2.356, 9.646, 23.424], [7.607, 1.485, 20.165], [9.347, 2.931, 22.03], [1.355, 1.745, 11.931], [0.537, 6.823, 20.201], [2.089, 4.346, 14.658], [6.03, 0.207, 16.07], [4.097, 2.66, 17.57], [5.996, 6.636, 18.21], [5.666, 5.341, 16.145], [4.239, 7.13, 16.435], [2.751, 6.411, 11.622], [4.323, 7.699, 12.462], [9.849, 5.645, 16.395], [9.502, 1.528, 18.156], [1.093, 4.073, 16.707], [2.32, 6.83, 18.329], [3.876, 4.288, 19.383], [9.303, 6.783, 18.3], [4.68, 9.398, 11.625], [5.853, 9.156, 14.629], [8.366, 5.475, 12.677], [7.614, 2.739, 18.357]]}, "structure_after_r2SCAN": {"cell_angstrom": [10.5, 10.5, 29.0], "elements": "Si O Si O O O O O O Si O O Si O O O Si O O O Si O O O Si O O O O O Si O Si Si Si Si Si Si O O O O O Si Si O O O Si O O Si O Si Si O O Si O Si O O O O Si O O O O O Si O O O O Hf O O O O Hf O O Hf O Hf Hf O O O O O Hf O Hf O Hf O Hf Hf Hf O Hf O Hf O Hf O Hf O O Hf O O Hf O Hf O O O O O O Hf Hf Hf Hf O O O O Hf O O O O O O O O O Hf O O O O Dy Sc Dy O Dy O Dy O Dy O O O O O Sc O O Dy", "tags": "11010110011110111000000011111010111100011100100100101001100110111001000112222112122212121111211211121212221122211211221112111221122222221111221211111111111111111111", "positions_angstrom": [[6.997, 1.936, 13.42], [7.413, 0.575, 12.537], [9.562, 9.841, 6.432], [10.276, 7.117, 11.538], [8.583, 8.67, 5.824], [10.431, 4.396, 14.072], [2.919, 8.819, 14.77], [3.155, 3.699, 7.987], [9.185, 4.072, 5.727], [2.001, 2.914, 11.164], [2.062, 0.07, 9.88], [0.447, 9.651, 11.666], [7.954, 8.281, 9.562], [2.905, 9.26, 7.72], [4.194, 8.908, 9.898], [5.864, 3.255, 9.935], [2.76, 9.205, 9.315], [1.441, 1.63, 7.423], [7.373, 2.01, 5.907], [2.531, 6.176, 7.437], [7.741, 3.559, 6.358], [5.068, 5.57, 7.717], [2.299, 7.861, 5.496], [6.284, 1.317, 8.178], [1.75, 0.153, 11.502], [1.295, 3.036, 9.722], [9.543, 8.678, 9.529], [3.572, 2.534, 11.008], [8.104, 4.733, 15.068], [8.574, 0.166, 7.449], [7.081, 7.677, 14.364], [7.752, 3.458, 8.014], [2.608, 9.886, 15.937], [6.983, 2.504, 9.052], [5.136, 2.413, 11.126], [8.868, 4.27, 13.7], [7.122, 0.737, 6.922], [2.515, 6.272, 5.819], [0.587, 4.054, 7.442], [5.538, 0.817, 10.866], [3.897, 0.388, 15.967], [3.423, 5.543, 9.827], [2.121, 0.061, 5.519], [1.067, 1.28, 5.854], [8.686, 6.744, 11.947], [4.037, 5.784, 5.342], [10.129, 0.573, 5.519], [1.652, 8.044, 9.954], [3.575, 5.255, 8.271], [0.416, 9.106, 6.944], [8.361, 2.793, 13.312], [7.108, 8.424, 6.523], [5.817, 2.736, 12.55], [5.492, 5.781, 6.156], [1.964, 9.177, 6.394], [7.218, 9.503, 10.372], [6.093, 6.415, 14.088], [1.657, 3.068, 8.159], [7.347, 8.009, 8.082], [7.173, 0.508, 10.949], [7.839, 7.013, 10.569], [6.373, 9.893, 6.363], [3.071, 10.209, 12.267], [1.929, 4.199, 12.086], [0.2, 8.428, 10.633], [0.985, 2.749, 5.145], [1.237, 5.369, 5.271], [7.936, 1.664, 10.106], [6.233, 7.219, 5.89], [6.572, 4.59, 5.83], [0.334, 4.105, 5.842], [8.22, 7.756, 13.14], [7.743, 9.151, 19.453], [2.521, 7.808, 21.658], [0.758, 2.875, 23.473], [4.27, 6.694, 21.944], [6.015, 5.288, 21.459], [4.316, 1.131, 19.782], [2.584, 9.07, 17.424], [7.774, 0.068, 23.41], [2.572, -0.007, 19.321], [4.266, 2.879, 23.471], [0.764, 0.066, 23.415], [4.263, 1.443, 21.946], [4.136, 3.712, 15.503], [0.77, 6.692, 21.951], [9.547, -0.113, 19.347], [7.761, 2.877, 23.469], [7.712, 3.913, 19.632], [9.447, 3.847, 17.682], [7.936, 7.599, 15.766], [8.175, -0.263, 15.524], [9.512, 4.027, 23.046], [9.524, 8.992, 17.707], [5.943, 4.887, 19.317], [2.508, 0.031, 21.461], [5.951, -0.208, 19.305], [2.367, 1.432, 17.892], [7.724, 7.694, 18.079], [2.512, 4.026, 23.046], [0.797, 7.692, 18.112], [6.013, 2.559, 21.651], [4.089, 7.364, 14.282], [4.262, 5.318, 23.412], [0.76, 1.441, 21.944], [4.276, 8.126, 23.473], [9.413, 5.042, 19.413], [0.714, 1.23, 19.832], [6.015, 4.028, 23.04], [7.769, 8.127, 23.47], [6.02, 7.811, 21.649], [4.316, 7.58, 18.006], [1.03, -0.155, 15.719], [9.513, 5.287, 21.465], [2.514, 5.134, 19.425], [5.996, 8.859, 17.562], [9.523, 9.279, 23.042], [9.523, 7.809, 21.657], [6.09, 0.952, 17.626], [0.862, 9.231, 19.414], [4.326, 6.411, 19.77], [0.774, 8.124, 23.478], [2.754, 5.971, 13.816], [9.818, 9.258, 15.763], [0.667, 2.52, 17.949], [7.765, 1.443, 21.94], [6.022, 9.276, 23.041], [7.776, 6.461, 19.797], [4.203, 9.14, 19.39], [6.017, 0.034, 21.459], [7.761, 5.32, 23.418], [7.769, 6.694, 21.945], [4.266, 0.068, 23.414], [2.511, 2.555, 21.661], [9.518, 0.034, 21.454], [2.506, 5.283, 21.463], [0.865, 3.952, 19.363], [6.406, 1.656, 14.859], [6.112, 3.713, 17.564], [0.339, 7.466, 16.037], [0.764, 5.316, 23.423], [2.521, 9.277, 23.046], [7.782, 1.126, 19.794], [9.512, 2.561, 21.652], [1.302, 1.649, 11.92], [0.702, 6.474, 19.826], [2.254, 4.001, 14.437], [6.196, -0.134, 15.811], [4.301, 2.326, 17.227], [6.146, 6.297, 17.864], [5.849, 5.027, 15.832], [4.407, 6.761, 16.144], [2.508, 6.285, 11.556], [4.158, 7.547, 12.232], [10.059, 5.293, 16.093], [9.664, 1.166, 17.773], [1.272, 3.765, 16.421], [2.458, 6.501, 17.953], [4.035, 3.95, 19.001], [9.485, 6.455, 17.947], [4.701, 9.323, 11.705], [5.941, 8.882, 14.269], [8.565, 5.221, 12.391], [7.785, 2.394, 17.998]]}, "notes_on_the_results": {"known_limit": "Where our DFT code holds a lanthanide's 4f shell in the core, it uses pslibrary's PAW files with an added f projector. That projector was set by agreement with VASP, so a repeat in VASP isn't wholly independent. "}, "run_times": ["melt and quench of 2 cells with the learned potential PET-MAD, 64 runs (164 atoms): 2,870 to 5,125 s each on 4 vCPUs (AMD EPYC).", "r²SCAN relaxation in our DFT code, 128 runs (164 atoms): 122 to 1,159 s each on 16 vCPUs (AMD EPYC, Intel Xeon).", "HSE06 single point in our DFT code, 4 runs (164 atoms): 461 to 818 s each on 16 vCPUs (AMD EPYC, Intel Xeon)."]}